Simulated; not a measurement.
{"formula": "Cs2Ac2PaSe6", "space_group": "C2/m", "property": "electric field gradients and quadrupole couplings", "method": {"name": "r²SCAN+rVV10", "program": "dft", "known_error": "In our tests on 74 crystals, none a known magnet or with a U, 83 quadrupole couplings lay typically 10% from the measured ones, but small ones can be far off, and in four salts with nearly degenerate d orbitals Fe's Mössbauer splittings were mostly 1.6 to 3 times too large."}, "notes": ["The gradients are for atoms at rest. Vzz is the tensor's principal value of largest size. A coupling is the size of eQVzz/h, for the isotope's tabulated quadrupole moment Q (Stone, IAEA, INDC(NDS)-0833, 2021). A site's number counts its element's sites in the structure's order.", "Spin–orbit coupling is left out, which can move the gradients at and beside Pa. In our tests it moved some heavy elements' by next to nothing, and Bi's in Bi₂Se₃ by over half.", "We haven't compared a gradient at Ac with measurement, so the known error doesn't cover it.", "The gradients are those of the magnetic state, whose order, uneven filling of the orbitals or slight distortion can give a site a gradient or an asymmetry that the structure's symmetry forbids. Where it makes a site's atoms differ, the largest is given. An NQR line leaves out the hyperfine field of that order, which would split it.", "The remaining notes are on the crystal's structure and ground state.", "Few compounds of Pa have been made, so a missing competing phase is likelier than usual.", "A partly filled 5f shell has several states in r²SCAN, and a calculation can end in one that is up to 0.1 eV per atom above the lowest, with another gap and another ranking of the magnetic orders.", "r²SCAN puts the filled 5f levels of protactinium too high and the empty ones too low, so the real gap may be much wider than r²SCAN's.", "With spin–orbit coupling a gap in r²SCAN+rVV10 is usually too narrow, so it needn't be nearer the real one than the gap without.", "r²SCAN+rVV10 can choose the wrong magnetic order, or give one to a crystal that really has none."], "caution": "Some of these results are doubtful; see the notes after them.", "values": {"sites": {"Cs": {"Vzz_1e21_V_per_m2": -8.29, "asymmetry": 0.19, "Vzz_axis": "at 47° to its shortest bond (to Se)", "isotope": "133Cs", "quadrupole_coupling_size_MHz": 0.687, "highest_NQR_line_MHz": 0.147}, "Ac": {"Vzz_1e21_V_per_m2": 14.4, "asymmetry": 0.02}, "Pa": {"Vzz_1e21_V_per_m2": null}, "Se1": {"Vzz_1e21_V_per_m2": 0.67, "asymmetry": 0.94}, "Se2": {"Vzz_1e21_V_per_m2": -0.7, "asymmetry": 0.99}}}, "structure": {"cell": {"a": 7.766, "b": 13.306, "c": 8.828, "beta": 107.32}, "sites": [["Cs", "4g", 0, 0.1715, 0], ["Ac", "4h", 0, 0.3343, 0.5], ["Pa", "2c", 0, 0, 0.5], ["Se", "4i", 0.2434, 0, 0.3094], ["Se", "8j", 0.2204, 0.1566, 0.6903]], "relaxed_in": "r²SCAN+rVV10", "starting_structure": "a calculated one from the Alexandria database"}, "ground_state": {"method": "r²SCAN+rVV10", "program": "dft", "energy_above_hull_meV_per_atom": 43, "magnetic_order": "ferromagnetic", "kind_of_order_is_decided_in_this_method": false}, "notes_on_the_results": {"notes": ["In 10²¹ V/m², Vzz comes out as +7.22 (asymmetry 0.45) at Pa. That isn't given as a value, since the f shell may be partly filled, and this calculation can't be relied on for which of its orbitals are filled.", "Where the asymmetry is near 1, Vzz's sign and axis say little.", "The remaining notes are on the crystal's structure and ground state.", "The ground state's moments on protactinium are the spins alone, without the orbital moments that spin–orbit coupling brings. The real moments on protactinium, and their order, may be quite different, or they may vanish.", "The magnetic order is undecided, since the lowest states are too close to rank with confidence. The spins lie 7.7 Å or more apart and hardly couple, so they would be paramagnetic at all but the lowest temperatures."]}, "run_times": {"this_property": ["r²SCAN+rVV10 single point with electric field gradients (11 atoms, 100 k-points, spin-polarised): 67 s on 16 vCPUs (Intel Xeon)."]}}